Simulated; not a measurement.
{"property": "XPS core-level shifts at a defect", "host": "zinc-blende GaAs", "formula": "GaAs", "space_group": "F-43m", "defect": "Ru on a site of Ga", "symbol": "Ru_Ga(+1)", "charge": 1, "series": ["Core-level shifts of the host's atoms around a guest on a site of Ga in zinc-blende GaAs"], "method": "Every value is calculated by DFT, and not measured, in the plane-wave PAW program VASP 6.6.1. The cell has 216 sites, on a lattice from r²SCAN in our DFT code, with one mean-value k-point, a cutoff of 410 eV, a finer grid for the density than usual and the PAW files As_GW, Ga_GW and Ru_pv. The Ga that gets a hole has Ga_d_GW instead, whose d shell is in the valence, both with the hole and without, but not in the relaxation or the table of atoms. The start is the lowest state of this charge in an earlier search of many sites, shapes and spins, in r²SCAN and HSE06. Its relaxation is in the meta-GGA r²SCAN, as a closed shell. That state's bonds, charges and core levels are used to choose at most three atoms, within 5.5 Å of the defect. On that structure, r²SCAN, the screened hybrid HSE06 and the GGA PBEsol give each one's binding energy as the difference of two total energies (ΔSCF), without and with a whole core hole. Its electron leaves the cell, the valence electrons relax, and the atoms and the other core electrons are held. The hole has no spin, and there is no spin–orbit coupling. Such an energy holds a constant of the PAW file, so only its shift is given, from a reference in the same supercell. Our own code aligns each cell with the perfect one by its far atoms' core levels, and takes out the potential of a charged defect's images, as Kumagai and Oba's point charges (Phys. Rev. B 89, 195205) in the crystal's calculated static permittivity. Bader charges are from critic2, with the smooth valence density summed in the whole density's basins, so they can differ from all-electron ones. The warm-ups start from neutral atoms' density, which in a charged cell draws a harmless warning from VASP's mixer (BRMIX).", "definitions": "A positive shift is to a higher binding energy. It's that between two peaks of one sample, with one Fermi level, in the limit of few defects. A defect that moves the Fermi level also moves all the peaks together, which isn't counted. A charged defect's own potential is counted, with no screening by free carriers or by a nearby defect of the other sign. The initial-state part is from the Kohn–Sham core level in the ground state, and the screening part is the rest, which is negative where the electrons screen the hole better than at the reference. The final state is the one that an SCF with a closed shell reached, and there are no satellites, widths or intensities. Few atoms lie beside a dilute defect, so a shift doesn't show that its peak could be seen. A small v is a vacancy.", "lab_check": "This method missed its lab check, whose mark was a mean miss of 25%. On 36 shifts of a host's atom with one or two known bonds changed, r²SCAN's mean miss was 0.63 eV, or 56% of the measured shifts' mean size (59% in HSE06 and 52% in PBEsol). Of the 34 that were measured at 0.3 eV or more, it gave 33 the right sign and 1 almost no shift, but it gave the smaller shift of Si–H in silicon the wrong sign. All are lines of O, C, Si, Ge or As, so no metal's line was checked, and none was measured at a lone defect in a bulk crystal. They are of the same bond at a surface, at an interface or in a film, where its strain, screening and charge differ. Our shift was too large in 13 of the 14 where our defect was charged (mostly O–H), and too small in 15 of the 22 where it was neutral. On 6 shifts between two forms of a guest, mostly in heavily doped or implanted samples, r²SCAN's mean miss was 2.55 eV (89%), with every sign right. Most of that miss is from two shifts in SiO₂ between forms of opposite charge, which it made about 2.5 times too large.", "known_error": "In our tests in r²SCAN, a cell about twice as large moved 35 shifts at 16 charged defects by a mean 0.02 eV (1.5% of their mean size) and at most 0.08, and 12 shifts at 6 neutral ones by a mean 0.04 eV (6%) and at most 0.15, at a deep defect in silicon. A cutoff of 600 eV with harder PAW files for the light elements moved 20 shifts by a mean 0.01 eV (0.7%). Like atoms' core levels in the perfect cells differ by up to 0.04 eV, and mostly by under 0.01, so a shift of under 0.1 eV means little. Searching 47 defects again, with three times the random moves, found a state that was over 0.1 eV lower at 5 of their 154 stable charges (3%), all in oxides.", "notes": ["Ru's own line isn't given, as this defect is the reference for Ru's other forms in this crystal.", "With one k-point, atoms that should be alike beside a deep defect in silicon can differ in their places and shifts, and the most shifted of them is the one given. This host's narrow gap probably gives it the same error.", "This PAW file for As freezes the shallow 3d shell that holds the hole, which can put its shifts off, above all beside O or F. "], "lines": [{"line": "As 3d", "atom": "As2", "which": "the As whose bonds the defect changes most, or one of several such, which is on or near a site of its own, 2.4 Å from the nearest part of the defect", "neighbours_in_r²SCAN": "1 Ru at 2.37 Å and 3 Ga at 2.50 Å", "Bader_charge_in_r²SCAN_e": -0.46, "against": "the line of As in the perfect crystal", "shift_eV": {"r²SCAN": 0.32, "HSE06": 0.36, "PBEsol": 0.26}, "agreement_between_methods": "The three methods agree on the sign. They span 0.10 eV, or 32% of their mean size.", "parts_in_r²SCAN_eV": {"initial_state": 0.47, "screening": -0.15}, "alignment_and_images_included_in_r²SCAN_eV": 0.16, "reference_sites_in_r²SCAN": [{"neighbours": "4 Ga at 2.45 Å", "Bader_charge_e": -0.67}]}, {"line": "Ga 2p", "atom": "Ga7", "which": "of the Ga at and around the defect, the one with the largest initial-state shift, which is on or near a site of its own, 4.0 Å from the nearest part of the defect", "neighbours_in_r²SCAN": "4 As at 2.45 to 2.50 Å", "Bader_charge_in_r²SCAN_e": 0.65, "against": "the line of Ga in the perfect crystal", "shift_eV": {"r²SCAN": 0.15, "HSE06": 0.18, "PBEsol": 0.12}, "agreement_between_methods": "The three methods agree on the sign. They span 0.06 eV, or 40% of their mean size.", "parts_in_r²SCAN_eV": {"initial_state": 0.2, "screening": -0.05}, "alignment_and_images_included_in_r²SCAN_eV": 0.15, "reference_sites_in_r²SCAN": [{"neighbours": "4 As at 2.45 Å", "Bader_charge_e": 0.67}]}], "structure_in_r²SCAN": {"shape": "One Ru lies on a 4-fold site of Ga, with 4 As at 2.37 Å.", "largest_force_eV_per_Å": 0.01, "triplet_above_the_closed_shell_at_this_structure_and_k_point_eV": 0.85, "nearest_and_most_shifted_atoms": {"columns": "atom, x, y and z (Å from the defect's middle), Bader charge (e), and initial-state shift (eV; As 3d and Ga 2p) from its own site in the perfect crystal, or for one of the defect's own atoms from its reference. The initial-state shifts of Ga are rough here, with the d shell frozen, which has moved them by up to 0.6 eV, or more than their size", "rows": ["Ru1 0.000 0.000 0.000 +0.07 –", "As2 -1.368 1.368 -1.368 -0.46 +0.47", "As3 -1.386 -1.360 1.360 -0.46 +0.47", "As4 1.360 -1.360 -1.386 -0.46 +0.47", "As5 1.361 1.386 1.361 -0.46 +0.47", "Ga6 2.823 -0.014 2.822 +0.65 +0.22", "Ga7 0.014 -2.823 2.822 +0.65 +0.22", "Ga8 2.823 -2.823 0.014 +0.65 +0.22", "Ga9 2.824 2.845 -0.039 +0.65 +0.21", "Ga10 -2.845 0.039 2.824 +0.65 +0.21", "Ga11 -0.039 2.845 2.824 +0.65 +0.21", "Ga12 2.824 0.039 -2.845 +0.65 +0.21", "Ga13 -0.039 -2.824 -2.845 +0.65 +0.21", "Ga14 -2.845 -2.824 -0.039 +0.65 +0.21", "Ga15 0.017 2.839 -2.840 +0.65 +0.21", "Ga16 -2.840 2.839 0.017 +0.65 +0.21"]}, "primitive_cell_Å": ["2.8340 -2.8341 0.0000", "-2.8340 0.0000 -2.8340", "2.8340 2.8341 0.0000"], "supercell_matrix": [[3, 6, 3], [3, 0, 3], [3, 0, -3]], "nearest_image_Å": 17}, "run_times": ["r²SCAN relaxation in VASP, with core levels and a triplet's single point (216 atoms): 1,509 s on 16 vCPUs (Intel Xeon).", "r²SCAN relaxation of the perfect cell in VASP, with core levels (216 atoms): 655 s on 16 vCPUs (AMD EPYC).", "r²SCAN single point in VASP, and its Bader charges in critic2, 2 runs (216 atoms): 931 to 976 s each on 16 vCPUs (AMD EPYC).", "r²SCAN single points without a core hole and with each, in VASP, from a semilocal warm-up, 4 runs (216 atoms): 730 to 1,497 s each on 16 vCPUs (AMD EPYC).", "HSE06 single point without a core hole, in VASP, from a semilocal warm-up, 4 runs (216 atoms): 1,531 to 2,547 s each on 16 vCPUs (AMD EPYC, Intel Xeon).", "HSE06 single point with a core hole, in VASP, from a semilocal warm-up, 4 runs (216 atoms): 1,613 to 3,200 s each on 16 vCPUs (AMD EPYC, Intel Xeon).", "PBEsol single points without a core hole and with each, in VASP, from a semilocal warm-up, 4 runs (216 atoms): 564 to 724 s each on 16 vCPUs (AMD EPYC).", "PBEsol single point without a core hole, in VASP, from a semilocal warm-up (216 atoms): 140 s on 16 vCPUs (Intel Xeon)."]}